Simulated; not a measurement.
{"formula": "SmOs2", "space_group": "P6_3/mmc", "property": "surface energy and work function", "of": {"face": "(1 0 -1 1)", "termination": "half a plane of Os, with SmOs at 0.39 Å beneath it as cut"}, "method": {"name": "r²SCAN on a slab", "program": "our DFT code", "known_error": "In our r²SCAN tests, work functions were 0.2 eV too low on average and up to 0.7 (37 faces of 16 crystals), and five elements' mean surface energies within 21% of measurement; compounds' are untested."}, "notes": ["The surface stress is rough: in our test on one face of a metal, it went from 0.8 to 1.9 N/m with the mesh and the thickness.", "The cut leaves half of one plane on each side, and a face that ends in a whole plane can have very different values.", "The slab is bare and stoichiometric. A learned potential (PET-OMat) chose its cut and starting positions, from which r²SCAN relaxed it. A reconstruction may have been missed, and no other thickness was tried.", "The values leave out spin–orbit coupling.", "The remaining notes are on the crystal's structure and ground state.", "Sm is calculated as trivalent, with its 4f electrons held in the core, so their moment and levels are left out. Its PAW file is pslibrary's, regenerated with an added f projector that was set by agreement with VASP.", "The ground state's values with spin–orbit coupling are our DFT code's without it, plus the changes that VASP finds in r²SCAN, since our DFT code can't add it with our PAW files that hold 4f electrons in the core."], "caution": "The crystal's structure or ground state is in some doubt; see the notes after the results.", "values": {"surface_energy_J_per_m2": 2.05, "work_function_eV": 3.15, "tensile_surface_stress_averaged_over_directions_N_per_m": 3.0, "outer_atoms_move_out_from_slab_middle_A": {"Os": -0.35}}, "structure": {"cell": {"a": 5.298, "c": 9.058}, "sites": [["Sm", "4f", "1/3", "2/3", 0.065], ["Os", "2a", 0, 0, 0], ["Os", "6h", 0.83, 0.66, 0.25]], "relaxed_in": "r²SCAN", "starting_structure": "a calculated one from the Materials Project", "slab": {"atoms": 72, "thickness_A": 12.3, "surface_cell": {"a": 10.49, "b": 10.6, "gamma": 104.6}}}, "ground_state": {"method": "r²SCAN", "program": "our DFT code", "energy_above_hull_meV_per_atom": 0, "magnetic_order_without_4f_moments": "none"}, "notes_on_the_results": {"notes": ["The cut breaks 31.6 Sm–Os (3.11 to 3.13 Å), 16.7 Os–Os (2.70 to 2.75 Å) and 9.3 Sm–Sm (3.28 to 3.35 Å) bonds per nm², for the two new faces together.", "Another cut of this face gives 2.11 J/m², as the mean of its two sides.", "The remaining notes are on the crystal's structure and ground state.", "Learned potentials relaxed some other structures of this formula and put them higher, and DFT didn't calculate them, so one may still be lower."]}, "run_times": {"this_property": ["The learned potential PET-OMat, first guess at the structure, which DFT may not use (12 atoms): 8 s on 4 vCPUs (Intel Xeon).", "The learned potential PET-OMat, screening and relaxations of candidate slabs, 3 runs (at most 112 atoms): from 39 s (1 face) to 2.9 min (12 faces) on 16 vCPUs (Intel Xeon), summing to 4.8 min.", "Our DFT code, r²SCAN relaxation in a fixed cell, 5 runs (cell with vacuum): from 35 s (24 atoms, 49 k-points, 6 steps) to 10 min (72 atoms, 16 k-points, 14 steps) on 16 vCPUs (AMD EPYC), summing to 14 min.", "Our DFT code, r²SCAN single point, 10 runs: from 9 s (12 atoms, 968 k-points) to 4.6 min (72 atoms, 36 k-points, cell with vacuum) on 16 vCPUs, summing to 13 min.", "Together these used 8.6 vCPU-hours.", "These runs were for 5 cuts of its faces together."]}}